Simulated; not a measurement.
{"material": "Ta₂Ni on diamond(001)", "family": "contacts to diamond", "design": {"semiconductor": "diamond", "face": "(001)", "contact": "Ta2Ni", "termination": null}, "name": "Ta₂Ni on diamond(001)", "semiconductor": "diamond", "semiconductor_face": "(001)", "contact": "Ta2Ni", "contact_structure": "relaxed from COD 1524530", "contact_space_group": "I4/mcm", "spin": "none, so any magnetic order is left out", "terminating_element": null, "segregated_element": null, "method": "Periodic cells of alternating semiconductor and contact, each with two interfaces and its own orientation of the contact, which takes the strain. The learned potential PET-MAD chose each cell's endings and arrangement. Our DFT code then relaxed all but the semiconductor's middle in r²SCAN (PAW, 480 eV). A barrier joins r²SCAN's Fermi level to the bulk's HSE06 band edges through the electrostatic potential in that middle, with spin–orbit coupling in the valence edge. It and the interface energy are means of the cell's two interfaces. The interface energy is against the bulk semiconductor and the strained contact, whose strain energy is the learned potential's, at the chemical potentials given, which are in the middle of any range that is left free, and against the pure element for any added atoms. That with no reservoir has each cell at the potentials that favour it least, of those that the two crystals allow. A relaxation has settled once its forces are under 0.12 eV/Å and the next step promises under 0.03 eV, or once they are under 0.35 eV/Å and two steps have gained under 0.03 eV.", "check_against_measurements": {"summary": "This method failed its comparison with measurements on such contacts. Against published hole barriers of 38 contacts on bare or terminated diamond, it was 0.62 eV off (root mean square), and 0.31 eV too high on average. The difference between two contacts or terminations was 0.66 eV off, which ties with the 0.67 eV of predicting none. Compounds and interface energies are unchecked. That comparison came before terminated faces were made to keep their order, and a rerun of most of those cases was no better. The calculated gap is 5.30 eV, against a measured 5.47 (as quoted by Baumann and Nemanich, Journal of Applied Physics 83, 2072, 1998). So these values are this method's, and aren't known to be a real contact's.", "properties": {}}, "notes": ["every interface is clean and at 0 K; the search lets the outer 3 to 4 Å of each crystal mix, which for a reactive metal can take up most or all of the contact, as that may be only 11 Å thick", "the search is short and can miss the lowest arrangement, and the barriers have no image lowering or band bending", "the k-mesh is shifted to leave out the zone's centre, so states at a band's very edge aren't sampled; a negative barrier means that the Fermi level lies in the band, and its size is rough", "VASP supplied the band edges' small steps from the k-mesh to the true extrema, and the spin–orbit shift"], "electron_barrier_eV": 4.07, "hole_barrier_eV": 1.23, "hse06_band_gap_eV": 5.3, "interface_energy_J_per_m2": 3.41, "interface_energy_with_no_reservoir_J_per_m2": 3.41, "values_are": "means over the cells", "cells_without_a_result": 0, "barrier_standard_error_eV": 0.1, "barrier_standard_error_is": "from the 0.14 eV by which such a contact's cells usually scatter", "chemical_potentials_against_the_elements_eV": {"C": 0.0, "Ta": -0.19, "Ni": -0.38}, "cells": [{"contact_face": "(310)", "contact_strains_percent": [4.0, 2.9], "area_angstrom2": 50.7, "formula": "C142Ni14Ta28", "electron_barrier_eV": 4.1, "hole_barrier_eV": 1.2, "interface_energy_J_per_m2": 3.29, "k_mesh": [6, 4, 1], "largest_force_eV_per_angstrom": 0.207, "relaxation_settled": true, "thickest_mixed_layer_angstrom": 0.0, "contact_atoms": 42, "contact_atoms_over_3.6_angstrom_from_the_semiconductors": 26, "structure_from_the_learned_potential": {"lattice_angstrom": [[-5.035, 0.0, 0.0], [-2.518, -10.071, 0.0], [-1.211, 0.148, 29.354]], "species": ["Ta", "Ta", "Ni", "Ni", "Ta", "Ta", "Ta", "Ta", "Ni", "Ni", "Ta", "Ta", "C", "C", "C", "C", "C", "C", "C", "C", "C", "C", "C", "C", "C", "C", "C", "C", "C", "C", "C", "C", "C", "C", "C", "C", "C", "C", "C", "C", "C", "C", "C", "C", "C", "C", "C", "C", "C", "C", "C", "C", "C", "C", "C", "C", "C", "C", "C", "C", "C", "C", "C", "C", "C", "C", "C", "C", "C", "C", "C", "C", "C", "C", "C", "C", "C", "C", "C", "C", "C", "C", "C", "C", "C", "C", "C", "C", "C", "C", "C", "C", "C", "C", "C", "C", "C", "C", "C", "C", "C", "C", "C", "C", "C", "C", "C", "C", "C", "C", "C", "C", "C", "C", "C", "C", "C", "C", "C", "C", "C", "C", "C", "C", "C", "C", "C", "C", "C", "C", "C", "C", "C", "C", "C", "C", "C", "C", "C", "C", "C", "C", "C", "C", "C", "C", "C", "C", "C", "C", "C", "C", "C", "C", "Ta", "Ta", "Ni", "Ni", "Ta", "Ta", "Ta", "Ta", "Ni", "Ni", "Ta", "Ta", "Ta", "Ta", "Ni", "Ni", "Ta", "Ta", "Ta", "Ta", "Ni", "Ni", "Ta", "Ta", "Ta", "Ta", "Ni", "Ni", "Ta", "Ta"], "cartesian_positions_angstrom": [[-2.553, -6.193, -11.672], [-2.529, -9.52, -11.656], [-1.281, -1.855, -11.325], [-3.772, -1.85, -11.324], [-5.04, -4.284, -11.169], [-5.068, -7.633, -10.902], [-2.517, -0.061, -9.784], [-2.538, -3.543, -9.756], [-6.302, -5.843, -9.442], [-3.822, -5.884, -9.395], [-5.04, -1.6, -9.218], [-2.517, -8.324, -9.144], [-5.11, -7.388, -8.7], [-3.817, -0.018, -8.076], [-3.736, -10.055, -8.061], [-1.28, -4.601, -7.901], [-1.281, -2.982, -7.899], [-3.758, -2.993, -7.893], [-3.757, -4.626, -7.882], [-2.522, -0.005, -7.217], [-5.475, -7.51, -7.189], [-5.028, -0.02, -7.179], [-5.046, -4.93, -7.095], [-2.125, -7.541, -7.091], [-5.037, -2.621, -7.079], [-2.516, -2.618, -7.064], [-2.51, -4.933, -7.054], [-5.072, -8.798, -6.312], [-5.087, -6.263, -6.298], [-2.481, -6.268, -6.277], [-2.52, -1.288, -6.278], [-2.463, -8.787, -6.241], [-5.031, -1.291, -6.239], [-5.039, -3.79, -6.107], [-2.519, -3.777, -6.086], [-3.782, -6.314, -5.413], [-3.772, -8.775, -5.415], [-3.772, -1.274, -5.358], [-1.259, -1.263, -5.365], [-6.276, -8.844, -5.337], [-6.292, -6.249, -5.331], [-3.781, -3.782, -5.265], [-1.256, -3.77, -5.263], [-3.781, -7.549, -4.484], [-3.782, -10.056, -4.483], [-6.288, -7.55, -4.456], [-3.77, -0.009, -4.448], [-3.782, -5.056, -4.446], [-3.776, -2.515, -4.427], [-1.261, -2.505, -4.428], [-6.294, -5.032, -4.417], [-5.036, -10.071, -3.561], [-5.036, -7.553, -3.561], [-5.036, -5.036, -3.561], [-2.518, -10.071, -3.561], [-2.518, -7.553, -3.561], [-2.518, -5.036, -3.561], [-2.518, -2.518, -3.561], [-5.036, -2.518, -3.561], [-5.036, -8.812, -2.67], [-5.036, -6.294, -2.67], [-5.036, -3.777, -2.67], [-2.518, -8.812, -2.67], [-2.518, -6.294, -2.67], [-2.518, -3.777, -2.67], [-2.518, -1.259, -2.67], [-5.036, -1.259, -2.67], [-1.259, -1.259, -1.78], [-3.777, -8.812, -1.78], [-3.777, -6.294, -1.78], [-3.777, -1.259, -1.78], [-6.294, -8.812, -1.78], [-6.294, -6.294, -1.78], [-1.259, -3.777, -1.78], [-3.777, -3.777, -1.78], [-3.777, -10.071, -0.89], [-3.777, -7.553, -0.89], [-3.777, -5.036, -0.89], [-3.777, 0.0, -0.89], [-6.294, -7.553, -0.89], [-6.294, -5.036, -0.89], [-1.259, -2.518, -0.89], [-3.777, -2.518, -0.89], [-5.036, -2.518, 0.0], [-2.518, -10.071, 0.0], [-2.518, -7.553, 0.0], [-2.518, -2.518, 0.0], [-5.036, -10.071, 0.0], [-5.036, -7.553, 0.0], [-5.036, -5.036, 0.0], [-2.518, -5.036, 0.0], [-5.036, -1.259, 0.89], [-2.518, -8.812, 0.89], [-2.518, -6.294, 0.89], [-2.518, -1.259, 0.89], [-5.036, -8.812, 0.89], [-5.036, -6.294, 0.89], [-5.036, -3.777, 0.89], [-2.518, -3.777, 0.89], [-3.777, -3.777, 1.78], [-3.777, -1.259, 1.78], [-6.294, -8.812, 1.78], [-1.259, -3.777, 1.78], [-1.259, -1.259, 1.78], [-3.777, -8.812, 1.78], [-3.777, -6.294, 1.78], [-6.294, -6.294, 1.78], [-3.777, -2.518, 2.67], [-6.294, -10.071, 2.67], [-6.294, -7.553, 2.67], [-1.259, -2.518, 2.67], [-3.777, -10.071, 2.67], [-3.777, -7.553, 2.67], [-3.777, -5.036, 2.67], [-1.259, -5.036, 2.67], [-2.518, -5.036, 3.561], [-2.518, -2.518, 3.561], [-5.036, -10.071, 3.561], [-5.036, -5.036, 3.561], [-5.036, -2.518, 3.561], [-2.518, -10.071, 3.561], [-2.518, -7.553, 3.561], [-5.036, -7.553, 3.561], [-5.032, -3.786, 4.383], [-2.514, -3.769, 4.386], [-2.529, -8.785, 4.441], [-5.038, -1.292, 4.452], [-5.028, -6.281, 4.481], [-2.525, -6.288, 4.493], [-5.041, -8.841, 4.509], [-2.511, -1.247, 4.521], [-3.776, -3.779, 5.211], [-1.249, -3.767, 5.234], [-6.344, -8.827, 5.339], [-6.288, -6.262, 5.357], [-3.774, -6.269, 5.41], [-3.81, -1.268, 5.386], [-3.741, -8.831, 5.412], [-1.213, -1.293, 5.422], [-3.785, -2.607, 6.182], [-3.77, -4.934, 6.186], [-4.168, -0.002, 6.194], [-1.249, -4.943, 6.2], [-1.25, -2.628, 6.214], [-6.286, -7.537, 6.285], [-0.821, -0.046, 6.305], [-3.76, -7.546, 6.324], [-2.53, -2.929, 7.003], [-5.024, -2.953, 7.021], [-2.523, -4.565, 7.016], [-5.006, -4.575, 7.016], [-5.062, -7.586, 7.166], [-2.469, -7.55, 7.178], [-1.174, -0.166, 7.816], [-6.289, -9.3, 8.247], [-6.277, -5.966, 8.334], [-2.466, -1.672, 8.521], [-5.018, -1.707, 8.555], [-3.75, -4.01, 8.872], [-3.766, -7.501, 8.896], [-3.735, -10.0, 10.019], [-1.24, -3.274, 10.284], [-2.508, -5.713, 10.437], [-4.998, -5.709, 10.438], [-6.27, -8.112, 10.77], [-3.736, -1.37, 10.788], [-3.747, -3.954, 12.0], [-3.75, -7.363, 12.074], [-4.998, -9.737, 12.337], [-2.49, -9.74, 12.338], [-1.228, -2.015, 12.651], [-6.267, -5.441, 12.67], [-6.264, -8.005, 13.882], [-3.746, -1.334, 13.95], [-5.003, -3.709, 14.233], [-2.485, -3.709, 14.235], [-3.745, -6.079, 14.522], [-3.747, -9.478, 14.588], [-1.226, -1.973, 15.798], [-6.263, -5.399, 15.82], [-2.481, -7.746, 16.129], [-5.01, -7.75, 16.128], [-3.742, -0.05, 16.398], [-3.746, -3.458, 16.469]]}, "structure_relaxed_in_r2scan": {"lattice_angstrom": [[-5.035, 0.0, 0.0], [-2.518, -10.071, 0.0], [-1.199, 0.029, 29.459]], "species": ["Ta", "Ta", "Ni", "Ni", "Ta", "Ta", "Ta", "Ta", "Ni", "Ni", "Ta", "Ta", "C", "C", "C", "C", "C", "C", "C", "C", "C", "C", "C", "C", "C", "C", "C", "C", "C", "C", "C", "C", "C", "C", "C", "C", "C", "C", "C", "C", "C", "C", "C", "C", "C", "C", "C", "C", "C", "C", "C", "C", "C", "C", "C", "C", "C", "C", "C", "C", "C", "C", "C", "C", "C", "C", "C", "C", "C", "C", "C", "C", "C", "C", "C", "C", "C", "C", "C", "C", "C", "C", "C", "C", "C", "C", "C", "C", "C", "C", "C", "C", "C", "C", "C", "C", "C", "C", "C", "C", "C", "C", "C", "C", "C", "C", "C", "C", "C", "C", "C", "C", "C", "C", "C", "C", "C", "C", "C", "C", "C", "C", "C", "C", "C", "C", "C", "C", "C", "C", "C", "C", "C", "C", "C", "C", "C", "C", "C", "C", "C", "C", "C", "C", "C", "C", "C", "C", "C", "C", "C", "C", "C", "C", "Ta", "Ta", "Ni", "Ni", "Ta", "Ta", "Ta", "Ta", "Ni", "Ni", "Ta", "Ta", "Ta", "Ta", "Ni", "Ni", "Ta", "Ta", "Ta", "Ta", "Ni", "Ni", "Ta", "Ta", "Ta", "Ta", "Ni", "Ni", "Ta", "Ta"], "cartesian_positions_angstrom": [[-2.563, -6.133, -11.744], [-2.535, -9.484, -11.638], [-1.304, -1.793, -11.341], [-3.78, -1.787, -11.344], [-5.049, -4.218, -11.193], [-5.101, -7.562, -10.967], [-2.536, 0.044, -9.762], [-2.554, -3.521, -9.734], [-6.295, -5.781, -9.514], [-3.824, -5.847, -9.467], [-5.052, -1.542, -9.204], [-2.544, -8.183, -9.201], [-5.09, -7.427, -8.731], [-3.811, -0.024, -8.055], [-3.75, -10.045, -8.043], [-1.275, -4.619, -7.913], [-1.281, -2.963, -7.912], [-3.768, -2.968, -7.908], [-3.769, -4.651, -7.895], [-2.526, -0.007, -7.193], [-5.486, -7.519, -7.195], [-5.03, 0.001, -7.147], [-5.049, -4.936, -7.1], [-2.124, -7.555, -7.105], [-5.04, -2.622, -7.076], [-2.522, -2.608, -7.08], [-2.511, -4.951, -7.068], [-5.081, -8.795, -6.307], [-5.081, -6.268, -6.307], [-2.483, -6.28, -6.288], [-2.522, -1.287, -6.276], [-2.47, -8.796, -6.237], [-5.035, -1.284, -6.246], [-5.039, -3.787, -6.108], [-2.52, -3.78, -6.107], [-3.78, -6.317, -5.415], [-3.781, -8.782, -5.412], [-3.774, -1.275, -5.355], [-1.262, -1.265, -5.365], [-6.287, -8.842, -5.328], [-6.293, -6.252, -5.342], [-3.778, -3.78, -5.27], [-1.262, -3.771, -5.267], [-3.783, -7.553, -4.486], [-3.781, -10.06, -4.482], [-6.288, -7.547, -4.46], [-3.77, -0.013, -4.448], [-3.778, -5.055, -4.45], [-3.776, -2.516, -4.429], [-1.261, -2.507, -4.432], [-6.295, -5.034, -4.422], [-5.036, -10.071, -3.561], [-5.036, -7.553, -3.561], [-5.036, -5.036, -3.561], [-2.518, -10.071, -3.561], [-2.518, -7.553, -3.561], [-2.518, -5.036, -3.561], [-2.518, -2.518, -3.561], [-5.036, -2.518, -3.561], [-5.036, -8.812, -2.67], [-5.036, -6.294, -2.67], [-5.036, -3.777, -2.67], [-2.518, -8.812, -2.67], [-2.518, -6.294, -2.67], [-2.518, -3.777, -2.67], [-2.518, -1.259, -2.67], [-5.036, -1.259, -2.67], [-1.259, -1.259, -1.78], [-3.777, -8.812, -1.78], [-3.777, -6.294, -1.78], [-3.777, -1.259, -1.78], [-6.294, -8.812, -1.78], [-6.294, -6.294, -1.78], [-1.259, -3.777, -1.78], [-3.777, -3.777, -1.78], [-3.777, -10.071, -0.89], [-3.777, -7.553, -0.89], [-3.777, -5.036, -0.89], [-3.777, 0.0, -0.89], [-6.294, -7.553, -0.89], [-6.294, -5.036, -0.89], [-1.259, -2.518, -0.89], [-3.777, -2.518, -0.89], [-5.036, -2.518, 0.0], [-2.518, -10.071, 0.0], [-2.518, -7.553, 0.0], [-2.518, -2.518, 0.0], [-5.036, -10.071, 0.0], [-5.036, -7.553, 0.0], [-5.036, -5.036, 0.0], [-2.518, -5.036, 0.0], [-5.036, -1.259, 0.89], [-2.518, -8.812, 0.89], [-2.518, -6.294, 0.89], [-2.518, -1.259, 0.89], [-5.036, -8.812, 0.89], [-5.036, -6.294, 0.89], [-5.036, -3.777, 0.89], [-2.518, -3.777, 0.89], [-3.777, -3.777, 1.78], [-3.777, -1.259, 1.78], [-6.294, -8.812, 1.78], [-1.259, -3.777, 1.78], [-1.259, -1.259, 1.78], [-3.777, -8.812, 1.78], [-3.777, -6.294, 1.78], [-6.294, -6.294, 1.78], [-3.777, -2.518, 2.67], [-6.294, -10.071, 2.67], [-6.294, -7.553, 2.67], [-1.259, -2.518, 2.67], [-3.777, -10.071, 2.67], [-3.777, -7.553, 2.67], [-3.777, -5.036, 2.67], [-1.259, -5.036, 2.67], [-2.518, -5.036, 3.561], [-2.518, -2.518, 3.561], [-5.036, -10.071, 3.561], [-5.036, -5.036, 3.561], [-5.036, -2.518, 3.561], [-2.518, -10.071, 3.561], [-2.518, -7.553, 3.561], [-5.036, -7.553, 3.561], [-5.036, -3.779, 4.391], [-2.514, -3.776, 4.39], [-2.522, -8.788, 4.438], [-5.035, -1.294, 4.453], [-5.032, -6.286, 4.468], [-2.518, -6.282, 4.47], [-5.032, -8.844, 4.499], [-2.514, -1.237, 4.519], [-3.773, -3.769, 5.224], [-1.255, -3.767, 5.23], [-6.336, -8.828, 5.341], [-6.29, -6.271, 5.356], [-3.776, -6.273, 5.388], [-3.812, -1.272, 5.396], [-3.736, -8.829, 5.405], [-1.21, -1.287, 5.416], [-3.777, -2.6, 6.188], [-3.771, -4.945, 6.193], [-4.168, 0.004, 6.211], [-1.258, -4.934, 6.193], [-1.248, -2.619, 6.217], [-6.296, -7.555, 6.254], [-0.813, -0.031, 6.3], [-3.766, -7.554, 6.301], [-2.522, -2.901, 7.016], [-5.018, -2.931, 7.028], [-2.527, -4.589, 7.026], [-5.015, -4.592, 7.026], [-5.06, -7.584, 7.15], [-2.48, -7.535, 7.162], [-1.209, -0.123, 7.838], [-6.262, -9.438, 8.308], [-6.276, -6.016, 8.316], [-2.47, -1.702, 8.58], [-5.034, -1.768, 8.625], [-3.74, -4.03, 8.847], [-3.755, -7.598, 8.87], [-3.708, -10.059, 10.078], [-1.245, -3.331, 10.304], [-2.513, -5.762, 10.454], [-4.989, -5.756, 10.451], [-6.275, -8.135, 10.748], [-3.729, -1.415, 10.856], [-3.744, -4.021, 12.026], [-3.747, -7.428, 12.132], [-4.998, -9.788, 12.38], [-2.484, -9.798, 12.387], [-1.226, -2.056, 12.67], [-6.259, -5.505, 12.729], [-6.264, -8.068, 13.919], [-3.738, -1.393, 14.032], [-5.008, -3.755, 14.286], [-2.484, -3.762, 14.283], [-3.754, -6.123, 14.537], [-3.746, -9.519, 14.651], [-1.234, -2.013, 15.841], [-6.266, -5.461, 15.898], [-2.49, -7.79, 16.183], [-5.012, -7.8, 16.189], [-3.745, -0.09, 16.437], [-3.749, -3.498, 16.543]]}}, {"contact_face": "(101)", "contact_strains_percent": [3.8, 0.5], "area_angstrom2": 50.7, "formula": "C162Ni16Ta32", "electron_barrier_eV": 4.04, "hole_barrier_eV": 1.26, "interface_energy_J_per_m2": 3.54, "k_mesh": [6, 4, 1], "largest_force_eV_per_angstrom": 0.297, "relaxation_settled": true, "thickest_mixed_layer_angstrom": 0.1, "contact_atoms": 48, "contact_atoms_over_3.6_angstrom_from_the_semiconductors": 32, "structure_from_the_learned_potential": {"lattice_angstrom": [[-5.035, 0.0, 0.0], [-2.518, -10.071, 0.0], [3.287, 4.267, 33.474]], "species": ["Ta", "Ta", "Ni", "Ni", "Ta", "Ta", "Ta", "Ta", "Ni", "Ta", "Ni", "C", "Ta", "C", "C", "C", "C", "C", "C", "C", "C", "C", "C", "C", "C", "C", "C", "C", "C", "C", "C", "C", "C", "C", "C", "C", "C", "C", "C", "C", "C", "C", "C", "C", "C", "C", "C", "C", "C", "C", "C", "C", "C", "C", "C", "C", "C", "C", "C", "C", "C", "C", "C", "C", "C", "C", "C", "C", "C", "C", "C", "C", "C", "C", "C", "C", "C", "C", "C", "C", "C", "C", "C", "C", "C", "C", "C", "C", "C", "C", "C", "C", "C", "C", "C", "C", "C", "C", "C", "C", "C", "C", "C", "C", "C", "C", "C", "C", "C", "C", "C", "C", "C", "C", "C", "C", "C", "C", "C", "C", "C", "C", "C", "C", "C", "C", "C", "C", "C", "C", "C", "C", "C", "C", "C", "C", "C", "C", "C", "C", "C", "C", "C", "C", "C", "C", "C", "C", "C", "C", "C", "C", "C", "C", "C", "C", "C", "C", "C", "C", "C", "C", "C", "C", "C", "C", "C", "C", "C", "C", "C", "C", "C", "Ta", "C", "Ni", "Ta", "Ni", "Ta", "Ta", "Ta", "Ta", "Ni", "Ni", "Ta", "Ta", "Ta", "Ta", "Ni", "Ni", "Ta", "Ta", "Ta", "Ta", "Ni", "Ni", "Ta", "Ta", "Ta", "Ta", "Ni", "Ni", "Ta", "Ta", "Ta", "Ta", "Ni", "Ni", "Ta", "Ta"], "cartesian_positions_angstrom": [[-4.768, -1.187, -13.788], [-6.005, -6.252, -13.642], [-4.704, -3.913, -13.408], [-5.987, -8.925, -13.283], [-3.427, -8.118, -13.13], [-2.108, -3.166, -13.082], [-2.247, -0.485, -11.854], [-3.297, -5.612, -11.744], [-7.404, -9.968, -11.487], [-4.58, -2.465, -11.356], [-5.599, -4.955, -11.289], [-2.52, -3.537, -11.109], [-6.197, -7.686, -11.003], [-5.04, -6.31, -9.839], [-2.513, -6.321, -9.816], [-5.04, -3.766, -9.783], [-2.526, -3.804, -9.755], [-5.032, -0.844, -9.717], [-5.03, -9.252, -9.721], [-2.532, -0.805, -9.704], [-2.512, -9.201, -9.697], [-3.781, -6.324, -8.978], [-6.301, -6.305, -8.954], [-1.252, -3.774, -8.934], [-3.791, -3.798, -8.923], [-3.78, -8.898, -8.901], [-1.266, -1.153, -8.896], [-3.776, -1.163, -8.881], [-6.291, -8.895, -8.868], [-3.777, -7.592, -8.055], [-1.262, -2.479, -8.058], [-3.771, -2.489, -8.031], [-3.772, -5.055, -8.023], [-1.266, -5.033, -8.024], [-6.304, -7.578, -8.022], [-3.774, -10.066, -7.906], [-3.776, -0.007, -7.892], [-5.042, -2.5, -7.145], [-2.522, -7.57, -7.124], [-2.52, -5.036, -7.136], [-2.507, -2.499, -7.139], [-5.042, -7.574, -7.145], [-5.036, -5.048, -7.147], [-5.033, -10.057, -7.052], [-0.002, 0.005, -7.054], [-5.028, -3.775, -6.259], [-2.522, -3.769, -6.24], [-2.523, -6.294, -6.243], [-5.037, -6.305, -6.254], [-5.04, -1.26, -6.21], [-2.515, -1.256, -6.209], [-2.524, -8.813, -6.193], [-5.036, -8.801, -6.196], [-3.782, -3.775, -5.345], [-6.294, -6.294, -5.353], [-3.784, -6.299, -5.353], [-1.251, -3.773, -5.361], [-1.26, -1.278, -5.324], [-3.778, -1.27, -5.331], [-6.296, -8.798, -5.318], [-3.782, -8.798, -5.314], [-6.294, -5.03, -4.461], [-3.776, -5.041, -4.458], [-1.258, -2.526, -4.445], [-6.295, -7.545, -4.445], [-3.777, -2.517, -4.446], [-3.776, -7.543, -4.441], [-1.259, -0.005, -4.446], [-3.777, -0.003, -4.446], [-5.036, -10.071, -3.561], [-5.036, -7.553, -3.561], [-5.036, -5.036, -3.561], [-2.518, -10.071, -3.561], [-2.518, -7.553, -3.561], [-2.518, -5.036, -3.561], [-2.518, -2.518, -3.561], [-5.036, -2.518, -3.561], [-5.036, -8.812, -2.67], [-5.036, -6.294, -2.67], [-5.036, -3.777, -2.67], [-2.518, -8.812, -2.67], [-2.518, -6.294, -2.67], [-2.518, -3.777, -2.67], [-2.518, -1.259, -2.67], [-5.036, -1.259, -2.67], [-1.259, -1.259, -1.78], [-3.777, -8.812, -1.78], [-3.777, -6.294, -1.78], [-3.777, -1.259, -1.78], [-6.294, -8.812, -1.78], [-6.294, -6.294, -1.78], [-1.259, -3.777, -1.78], [-3.777, -3.777, -1.78], [-3.777, -10.071, -0.89], [-3.777, -7.553, -0.89], [-3.777, -5.036, -0.89], [-3.777, 0.0, -0.89], [-6.294, -7.553, -0.89], [-6.294, -5.036, -0.89], [-1.259, -2.518, -0.89], [-3.777, -2.518, -0.89], [-5.036, -2.518, 0.0], [-2.518, -10.071, 0.0], [-2.518, -7.553, 0.0], [-2.518, -2.518, 0.0], [-5.036, -10.071, 0.0], [-5.036, -7.553, 0.0], [-5.036, -5.036, 0.0], [-2.518, -5.036, 0.0], [-5.036, -1.259, 0.89], [-2.518, -8.812, 0.89], [-2.518, -6.294, 0.89], [-2.518, -1.259, 0.89], [-5.036, -8.812, 0.89], [-5.036, -6.294, 0.89], [-5.036, -3.777, 0.89], [-2.518, -3.777, 0.89], [-3.777, -3.777, 1.78], [-3.777, -1.259, 1.78], [-6.294, -8.812, 1.78], [-1.259, -3.777, 1.78], [-1.259, -1.259, 1.78], [-3.777, -8.812, 1.78], [-3.777, -6.294, 1.78], [-6.294, -6.294, 1.78], [-3.777, -2.518, 2.67], [-6.294, -10.071, 2.67], [-6.294, -7.553, 2.67], [-1.259, -2.518, 2.67], [-3.777, -10.071, 2.67], [-3.777, -7.553, 2.67], [-3.777, -5.036, 2.67], [-1.259, -5.036, 2.67], [-2.518, -5.036, 3.561], [-2.518, -2.518, 3.561], [-5.036, -10.071, 3.561], [-5.036, -5.036, 3.561], [-5.036, -2.518, 3.561], [-2.518, -10.071, 3.561], [-2.518, -7.553, 3.561], [-5.036, -7.553, 3.561], [-2.52, -8.815, 4.402], [-5.046, -8.813, 4.405], [-2.523, -3.771, 4.453], [-5.034, -3.771, 4.456], [-2.526, -1.247, 4.471], [-5.037, -1.248, 4.474], [-5.034, -6.307, 4.475], [-2.522, -6.305, 4.479], [-3.779, -8.81, 5.238], [-6.304, -8.821, 5.256], [-1.263, -3.788, 5.335], [-3.777, -3.763, 5.341], [-1.269, -1.242, 5.354], [-3.783, -6.32, 5.381], [-6.288, -6.332, 5.382], [-3.776, -1.235, 5.397], [-3.789, -9.995, 6.211], [-6.286, -7.657, 6.236], [-3.778, -7.656, 6.226], [-3.774, -5.006, 6.256], [-6.305, -9.99, 6.245], [-1.274, -5.037, 6.256], [-1.256, -2.52, 6.274], [-3.782, -2.504, 6.302], [-5.023, -8.012, 7.048], [-2.535, -9.698, 7.044], [-2.517, -7.957, 7.063], [-5.053, -9.646, 7.069], [-5.042, -5.006, 7.09], [-2.521, -5.042, 7.109], [-5.047, -2.506, 7.137], [-2.521, -2.518, 7.163], [-1.367, -1.143, 8.339], [-5.043, -5.295, 8.444], [-1.978, -3.871, 8.624], [-3.0, -6.359, 8.676], [-2.683, -8.933, 8.825], [-4.282, -3.226, 9.06], [-5.326, -8.346, 9.194], [-5.474, -5.667, 10.415], [-4.148, -0.719, 10.462], [-4.108, -9.985, 10.613], [-2.876, -4.926, 10.736], [-1.572, -2.583, 10.974], [-2.81, -7.644, 11.12], [-4.168, -3.204, 12.196], [-5.38, -8.234, 12.292], [-4.109, -5.874, 12.603], [-2.807, -0.862, 12.566], [-1.595, -5.126, 12.996], [-0.318, -0.109, 12.939], [-1.531, -2.547, 14.106], [-2.791, -7.596, 14.114], [-5.307, -6.843, 14.478], [-4.046, -1.816, 14.449], [-4.016, -4.482, 14.803], [-5.247, -9.556, 14.807], [-1.565, -5.084, 15.999], [-0.277, -0.086, 16.002], [-6.539, -7.799, 16.328], [-5.281, -2.756, 16.356], [-4.015, -7.046, 16.691], [-2.757, -2.026, 16.699], [-3.971, -4.461, 17.868], [-5.212, -9.518, 17.811], [-2.703, -8.768, 18.202], [-1.485, -3.709, 18.24], [-6.464, -6.403, 18.514], [-5.159, -1.367, 18.608]]}, "structure_relaxed_in_r2scan": {"lattice_angstrom": [[-5.035, 0.0, 0.0], [-2.518, -10.071, 0.0], [3.265, 4.197, 33.474]], "species": ["Ta", "Ta", "Ni", "Ni", "Ta", "Ta", "Ta", "Ta", "Ni", "Ta", "Ni", "C", "Ta", "C", "C", "C", "C", "C", "C", "C", "C", "C", "C", "C", "C", "C", "C", "C", "C", "C", "C", "C", "C", "C", "C", "C", "C", "C", "C", "C", "C", "C", "C", "C", "C", "C", "C", "C", "C", "C", "C", "C", "C", "C", "C", "C", "C", "C", "C", "C", "C", "C", "C", "C", "C", "C", "C", "C", "C", "C", "C", "C", "C", "C", "C", "C", "C", "C", "C", "C", "C", "C", "C", "C", "C", "C", "C", "C", "C", "C", "C", "C", "C", "C", "C", "C", "C", "C", "C", "C", "C", "C", "C", "C", "C", "C", "C", "C", "C", "C", "C", "C", "C", "C", "C", "C", "C", "C", "C", "C", "C", "C", "C", "C", "C", "C", "C", "C", "C", "C", "C", "C", "C", "C", "C", "C", "C", "C", "C", "C", "C", "C", "C", "C", "C", "C", "C", "C", "C", "C", "C", "C", "C", "C", "C", "C", "C", "C", "C", "C", "C", "C", "C", "C", "C", "C", "C", "C", "C", "C", "C", "C", "C", "Ta", "C", "Ni", "Ta", "Ni", "Ta", "Ta", "Ta", "Ta", "Ni", "Ni", "Ta", "Ta", "Ta", "Ta", "Ni", "Ni", "Ta", "Ta", "Ta", "Ta", "Ni", "Ni", "Ta", "Ta", "Ta", "Ta", "Ni", "Ni", "Ta", "Ta", "Ta", "Ta", "Ni", "Ni", "Ta", "Ta"], "cartesian_positions_angstrom": [[-4.713, -1.109, -13.786], [-5.93, -6.169, -13.605], [-4.663, -3.839, -13.443], [-5.918, -8.867, -13.299], [-3.371, -8.038, -13.129], [-2.018, -3.136, -13.092], [-2.206, -0.439, -11.849], [-3.131, -5.492, -11.729], [-7.373, -9.902, -11.544], [-4.561, -2.415, -11.34], [-5.397, -4.996, -11.262], [-2.545, -3.371, -11.119], [-6.156, -7.677, -11.032], [-5.039, -6.308, -9.821], [-2.514, -6.255, -9.802], [-5.019, -3.754, -9.789], [-2.523, -3.841, -9.788], [-5.035, -0.839, -9.734], [-5.022, -9.238, -9.721], [-2.525, -0.793, -9.711], [-2.494, -9.201, -9.705], [-3.781, -6.319, -8.974], [-6.296, -6.298, -8.936], [-1.248, -3.785, -8.954], [-3.776, -3.8, -8.929], [-3.765, -8.892, -8.907], [-1.264, -1.146, -8.902], [-3.768, -1.154, -8.89], [-6.286, -8.906, -8.859], [-3.777, -7.586, -8.062], [-1.259, -2.478, -8.072], [-3.767, -2.489, -8.057], [-3.771, -5.054, -8.024], [-1.253, -5.028, -8.021], [-6.294, -7.582, -8.028], [-3.77, -10.059, -7.907], [-3.778, -0.004, -7.886], [-5.031, -2.501, -7.156], [-2.522, -7.566, -7.142], [-2.514, -5.033, -7.141], [-2.512, -2.498, -7.157], [-5.033, -7.564, -7.144], [-5.03, -5.036, -7.143], [-5.03, -10.069, -7.05], [-0.001, 0.006, -7.044], [-5.033, -3.77, -6.255], [-2.512, -3.764, -6.253], [-2.518, -6.296, -6.251], [-5.034, -6.296, -6.252], [-5.037, -1.267, -6.21], [-2.511, -1.268, -6.211], [-2.516, -8.799, -6.199], [-5.033, -8.801, -6.206], [-3.772, -3.77, -5.357], [-6.294, -6.296, -5.355], [-3.777, -6.293, -5.355], [-1.254, -3.77, -5.353], [-1.257, -1.268, -5.324], [-3.773, -1.274, -5.332], [-6.289, -8.801, -5.32], [-3.777, -8.795, -5.323], [-6.294, -5.034, -4.461], [-3.776, -5.033, -4.461], [-1.258, -2.519, -4.446], [-6.295, -7.546, -4.447], [-3.777, -2.521, -4.447], [-3.776, -7.542, -4.446], [-1.258, 0.004, -4.445], [-3.777, -0.005, -4.446], [-5.036, -10.071, -3.561], [-5.036, -7.553, -3.561], [-5.036, -5.036, -3.561], [-2.518, -10.071, -3.561], [-2.518, -7.553, -3.561], [-2.518, -5.036, -3.561], [-2.518, -2.518, -3.561], [-5.036, -2.518, -3.561], [-5.036, -8.812, -2.67], [-5.036, -6.294, -2.67], [-5.036, -3.777, -2.67], [-2.518, -8.812, -2.67], [-2.518, -6.294, -2.67], [-2.518, -3.777, -2.67], [-2.518, -1.259, -2.67], [-5.036, -1.259, -2.67], [-1.259, -1.259, -1.78], [-3.777, -8.812, -1.78], [-3.777, -6.294, -1.78], [-3.777, -1.259, -1.78], [-6.294, -8.812, -1.78], [-6.294, -6.294, -1.78], [-1.259, -3.777, -1.78], [-3.777, -3.777, -1.78], [-3.777, -10.071, -0.89], [-3.777, -7.553, -0.89], [-3.777, -5.036, -0.89], [-3.777, 0.0, -0.89], [-6.294, -7.553, -0.89], [-6.294, -5.036, -0.89], [-1.259, -2.518, -0.89], [-3.777, -2.518, -0.89], [-5.036, -2.518, 0.0], [-2.518, -10.071, 0.0], [-2.518, -7.553, 0.0], [-2.518, -2.518, 0.0], [-5.036, -10.071, 0.0], [-5.036, -7.553, 0.0], [-5.036, -5.036, 0.0], [-2.518, -5.036, 0.0], [-5.036, -1.259, 0.89], [-2.518, -8.812, 0.89], [-2.518, -6.294, 0.89], [-2.518, -1.259, 0.89], [-5.036, -8.812, 0.89], [-5.036, -6.294, 0.89], [-5.036, -3.777, 0.89], [-2.518, -3.777, 0.89], [-3.777, -3.777, 1.78], [-3.777, -1.259, 1.78], [-6.294, -8.812, 1.78], [-1.259, -3.777, 1.78], [-1.259, -1.259, 1.78], [-3.777, -8.812, 1.78], [-3.777, -6.294, 1.78], [-6.294, -6.294, 1.78], [-3.777, -2.518, 2.67], [-6.294, -10.071, 2.67], [-6.294, -7.553, 2.67], [-1.259, -2.518, 2.67], [-3.777, -10.071, 2.67], [-3.777, -7.553, 2.67], [-3.777, -5.036, 2.67], [-1.259, -5.036, 2.67], [-2.518, -5.036, 3.561], [-2.518, -2.518, 3.561], [-5.036, -10.071, 3.561], [-5.036, -5.036, 3.561], [-5.036, -2.518, 3.561], [-2.518, -10.071, 3.561], [-2.518, -7.553, 3.561], [-5.036, -7.553, 3.561], [-2.51, -8.812, 4.402], [-5.033, -8.812, 4.403], [-2.522, -3.773, 4.455], [-5.031, -3.774, 4.456], [-2.516, -1.248, 4.478], [-5.031, -1.248, 4.474], [-5.038, -6.309, 4.478], [-2.517, -6.308, 4.485], [-3.769, -8.809, 5.238], [-6.291, -8.82, 5.258], [-1.26, -3.793, 5.334], [-3.777, -3.763, 5.345], [-1.256, -1.244, 5.365], [-3.785, -6.32, 5.382], [-6.287, -6.332, 5.4], [-3.775, -1.227, 5.398], [-3.782, -9.985, 6.2], [-6.284, -7.662, 6.247], [-3.776, -7.654, 6.231], [-3.77, -5.014, 6.254], [-6.3, -9.989, 6.252], [-1.266, -5.028, 6.278], [-1.252, -2.53, 6.262], [-3.764, -2.5, 6.299], [-5.019, -8.013, 7.056], [-2.538, -9.694, 7.049], [-2.512, -7.964, 7.079], [-5.042, -9.648, 7.066], [-5.026, -4.96, 7.112], [-2.529, -5.056, 7.116], [-5.033, -2.574, 7.126], [-2.506, -2.516, 7.149], [-1.393, -1.141, 8.367], [-5.005, -5.423, 8.448], [-2.146, -3.824, 8.596], [-2.995, -6.394, 8.671], [-2.696, -8.983, 8.88], [-4.411, -3.311, 9.066], [-5.344, -8.376, 9.192], [-5.532, -5.674, 10.42], [-4.179, -0.774, 10.466], [-4.149, -10.017, 10.635], [-2.887, -4.972, 10.776], [-1.622, -2.643, 10.939], [-2.838, -7.7, 11.118], [-4.202, -3.232, 12.184], [-5.43, -8.274, 12.289], [-4.139, -5.908, 12.597], [-2.824, -0.895, 12.568], [-1.61, -5.148, 13.028], [-0.327, -0.147, 12.951], [-1.543, -2.558, 14.118], [-2.795, -7.602, 14.112], [-5.309, -6.876, 14.475], [-4.052, -1.844, 14.443], [-4.019, -4.507, 14.794], [-5.248, -9.578, 14.811], [-1.556, -5.106, 15.997], [-0.267, -0.107, 16.013], [-6.53, -7.808, 16.333], [-5.269, -2.77, 16.365], [-4.008, -7.081, 16.696], [-2.742, -2.056, 16.689], [-3.958, -4.466, 17.858], [-5.193, -9.538, 17.776], [-2.665, -8.777, 18.21], [-1.462, -3.72, 18.241], [-6.409, -6.41, 18.52], [-5.12, -1.383, 18.622]]}}], "run_times": ["structure search with the learned potential PET-MAD, 2 runs (184 to 210 atoms): 956 to 1,378 s each on 16 vCPUs (AMD EPYC).", "r²SCAN relaxation in our DFT code, 2 runs (184 to 210 atoms): 568 to 1,174 s each on 16 vCPUs (AMD EPYC).", "r²SCAN single point in our DFT code (184 atoms): 893 s on 16 vCPUs (AMD EPYC).", "r²SCAN single point in our DFT code (210 atoms): 220 s on 16 vCPUs (AMD EPYC)."]}